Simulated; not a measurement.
{"formula": "Mg2[B2O4(OH)](OH)", "space_group": "P2_1/c", "property": "orbital make-up of the electronic states", "method": {"name": "r²SCAN, with Löwdin's projections of the states", "program": "our DFT code", "known_error": "In our tests on 61 crystals, our DFT code and VASP agreed within 0.05 eV on a centre and 1 point on a share nine times in ten, but another choice of orbitals often changes a share by 10 to 60% of itself, and typically moves a centre by 0.1 eV, or by 0.3 for an early metal's d and 0.7 for a metal's p."}, "notes": ["Our DFT code projects the states on free atoms' orbitals, made orthogonal by Löwdin's method, and our own script averages over energy, so counts and shares are approximate.", "A shell's centre is the mean energy of the middle 80% of its filled states, over all its element's atoms, and its marks are the means around their 10% and 90% points. Its count includes its share of the bonds, so a formally empty shell has one too.", "What a shell has below the lowest energy that is counted, as in the 2s bands of N, O and F, is left out, so its count can be short.", "Energies are from the valence-band top, and states are counted down to −12 eV. A shell may have gaps between its marks, so its centre is a mean and needn't be a level. Weight in a distant band can pull a mark far out, and the centre too.", "The shares of the highest filled and the lowest empty state are means over any states that are degenerate with them. Those within 0.3 eV can differ, since a flatter band nearby can outweigh that state.", "The remaining notes are on the crystal's structure and ground state.", "The gap in r²SCAN is typically 20 to 30% too narrow, by our tests."], "caution": "Some of these results are doubtful; see the notes after them.", "values": {"filled_shells": {"H 1s": {"electrons_per_atom": 0.3, "centre_eV": -5.65, "lower_mark_eV": -7.6, "upper_mark_eV": -3.1}, "B 2p": {"electrons_per_atom": 1.1, "centre_eV": -4.45, "lower_mark_eV": -7.2, "upper_mark_eV": -2.3}, "O 2p": {"electrons_per_atom": 5.1, "centre_eV": -2.54, "lower_mark_eV": -6.2, "upper_mark_eV": -0.4}}, "shares_within_0.3_eV_of_the_valence_band_top_percent": {"O 2p": 98, "the rest": 2}, "shares_within_0.3_eV_of_the_conduction_band_bottom_percent": {"H 1s": 11, "O 2p": 2, "B 2p": 1, "the rest": 86}, "shares_of_the_highest_filled_state_percent": {"O 2p": 98, "the rest": 2}, "shares_of_the_lowest_empty_state_percent": {"H 1s": 11, "O 2p": 1, "B 2p": 1, "the rest": 88}}, "structure": {"cell": {"a": 3.12, "b": 10.386, "c": 12.582, "beta": 95.99}, "sites": [["Mg", "4e", 0.2089, 0.0788, 0.4125], ["Mg", "4e", 0.2632, 0.6371, 0.4953], ["H", "4e", 0.186, 0.118, 0.1951], ["H", "4e", 0.358, 0.7421, 0.1616], ["B", "4e", 0.1241, 0.0485, 0.8066], ["B", "4e", 0.2613, 0.1685, 0.6379], ["O", "4e", 0.1044, 0.0502, 0.2475], ["O", "4e", 0.218, 0.0439, 0.9142], ["O", "4e", 0.2247, 0.1551, 0.748], ["O", "4e", 0.2761, 0.2082, 0.1007], ["O", "4e", 0.2804, 0.0621, 0.5763], ["O", "4e", 0.2936, 0.7054, 0.0912]], "relaxed_in": "r²SCAN", "starting_structure": "a measured one from the Crystallography Open Database"}, "ground_state": {"method": "r²SCAN", "program": "our DFT code", "energy_above_hull_meV_per_atom": 0, "magnetic_order": "none"}, "notes_on_the_results": {"notes": ["The rest of the states lies in shells that aren't named, such as most elements' outer s, or in no orbital, as between the atoms. At the conduction-band bottom it is so large that the named shells are a poor description. Most metals' empty p shells aren't projected on, so their neighbours' counts and shares take in part of that weight."]}, "run_times": {"this_property": ["Our DFT code, r²SCAN single point with density of states (48 atoms, 72 k-points, 540-point k-mesh for the density of states): 1.9 min on 16 vCPUs (AMD EPYC)."]}}